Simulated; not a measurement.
{"formula": "CaZn10In", "space_group": "Pmmm", "property": "relaxed structure and formation energy", "method": {"name": "r²SCAN", "program": "dft", "known_error": "On alloys and other crystals with few anions or none in our tests, it missed measured formation enthalpies by 0.05 eV per atom and volumes by 1.5% on average. Its competing phases and elements may have used any of our builds. Put on one zero, their energies agreed within 0.13 meV per atom in nine of ten, but about one magnetic run in fifty ended in another state."}, "notes": ["A learned potential took the relaxation's first steps, and DFT finished it. No distortion of lower symmetry was looked for, except any that an order of spins or orbitals brings, so the crystal may be unstable against one.", "The hull is built from a list of measured and predicted phases of these elements, in the same method. Most of those were relaxed by a learned potential and then loosely by DFT, which in a few left the potential's cell as it was.", "The states at the Fermi level are averaged over about 0.1 eV.", "A label such as Zn1 counts that element's sites, in the structure's order.", "The formation energy is relative to fcc Ca, hcp Zn and tetragonal In.", "Our list of phases has no other structure of this formula, so none was compared."], "structure": {"cell": {"a": 4.235, "b": 5.263, "c": 9.15}, "sites": [["Ca", "1a", 0, 0, 0], ["Zn", "1d", 0.5, 0, 0.5], ["Zn", "1f", 0.5, 0.5, 0], ["Zn", "2q", 0, 0, 0.341], ["Zn", "2r", 0, 0.5, 0.1841], ["Zn", "4v", 0.5, 0.2405, 0.2391], ["In", "1g", 0, 0.5, 0.5]], "relaxed_in": "r²SCAN", "before_relaxation": {"source": "a calculated one from the Alexandria database", "space_group": "Pmmm", "cell": {"a": 4.286, "b": 5.46, "c": 9.17}, "sites": [["Ca", "1a", 0, 0, 0], ["Zn", "1d", 0.5, 0, 0.5], ["Zn", "1f", 0.5, 0.5, 0], ["Zn", "2q", 0, 0, 0.3417], ["Zn", "2r", 0, 0.5, 0.1786], ["Zn", "4v", 0.5, 0.2399, 0.2399], ["In", "1g", 0, 0.5, 0.5]]}}, "values": {"formation_energy_eV_per_atom": -0.098, "energy_above_hull_meV_per_atom": 110, "cohesive_energy_eV_per_atom": 1.7, "band_gap_eV": 0.0, "states_at_fermi_level_per_eV_per_atom": 0.3, "unenhanced_sommerfeld_coefficient_mJ_per_K2_per_mol_of_atoms": 0.7, "density_g_per_cm3": 6.59, "volume_Å3_per_atom": 16.99, "magnetic_order": "none", "dimensions_of_bonding": 3, "is_polar": false, "nearest_neighbours_Å": {"Zn–Zn": 2.53, "Zn–In": 2.89, "Ca–Zn": 3.12}, "neighbours": {"Ca": "18 Zn (6 at 3.12, 8 at 3.30 and 4 at 3.38 Å)", "Zn1": "8 Zn (4 at 2.57 and 4 at 2.70 Å) and 4 In at 3.38 Å [distorted icosahedron]", "Zn2": "8 Zn (4 at 2.58 and 4 at 2.71 Å) and 4 Ca at 3.38 Å", "Zn3": "9 Zn at 2.57 to 3.00 Å, 2 In at 3.01 Å and 1 Ca at 3.12 Å", "Zn4": "8 Zn (4 at 2.57, 2 at 2.71 and 2 at 3.00 Å), 1 In at 2.89 Å and 2 Ca at 3.12 Å", "Zn5": "8 Zn at 2.53 to 2.73 Å, 2 Ca at 3.30 Å and 2 In at 3.47 Å [distorted icosahedron]", "In": "18 Zn (6 at 2.89 to 3.01 and 12 at 3.38 to 3.47 Å)"}, "lowest_mixture_of_other_formulas": [{"formula": "Ca4Zn51", "space_group": "R-3", "share_of_atoms": 0.899, "formation_energy_eV_per_atom": -0.196, "structure_is_from": "the Materials Project"}, {"formula": "CaIn2", "space_group": "P6_3/mmc", "share_of_atoms": 0.054, "formation_energy_eV_per_atom": -0.594, "structure_is_from": "the Materials Project"}, {"formula": "In", "share_of_atoms": 0.047}], "energy_above_that_mixture_meV_per_atom": 110}, "notes_on_the_results": {"notes": ["No lower state came from starting with parallel spins."]}, "run_times": {"relaxation_and_ground_state": ["The learned potential PET-MAD, first guess at the structure, which DFT may not use (12 atoms): 17 s on 4 vCPUs (AMD EPYC).", "r²SCAN single point, 5 runs (12 atoms): from 15 s (48 k-points, spin-polarised) to 34 s (432 k-points) on 4 vCPUs, summing to 1.8 min.", "r²SCAN relaxation, 2 runs (12 atoms): 10 s (180 k-points, 6 steps) and 13 s (432 k-points, 4 steps) on 16 vCPUs (AMD EPYC).", "r²SCAN single point with band energies (12 atoms, 210 k-points, bands at 210 k-points): 9 s on 16 vCPUs (AMD EPYC).", "Together these used 17 vCPU-minutes."]}}